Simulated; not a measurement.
{"formula": "SrRhIrAs2", "space_group": "I-4m2", "property": "electric field gradients and quadrupole couplings", "method": {"name": "r²SCAN", "program": "dft", "known_error": "These runs use's own PAW data, which differ from the ground state's."}, "notes": ["The gradients are for atoms at rest. Vzz is the tensor's principal value of largest size. A coupling is the size of eQVzz/h, for the isotope's tabulated quadrupole moment Q (Stone, IAEA, INDC(NDS)-0833, 2021).", "Spin–orbit coupling is left out, which can move the gradients at and beside Ir. In our tests it moved some heavy elements' by next to nothing, and Bi's in Bi₂Se₃ by over half."], "caution": "Some of these results are doubtful; see the notes after them.", "values": {"sites": {"Sr": {"Vzz_1e21_V_per_m2": -2.25, "asymmetry": 0.0, "isotope": "87Sr", "quadrupole_coupling_size_MHz": 16.6, "highest_NQR_line_MHz": 2.77}, "Rh": {"Vzz_1e21_V_per_m2": 0.46, "asymmetry": 0.0}, "Ir": {"Vzz_1e21_V_per_m2": 2.67, "asymmetry": 0.0, "Vzz_axis": "along c", "isotope": "191Ir", "quadrupole_coupling_size_MHz": 52.7, "highest_NQR_line_MHz": 26.4}, "As": {"Vzz_1e21_V_per_m2": -4.4, "asymmetry": 0.21, "isotope": "75As", "quadrupole_coupling_size_MHz": 33.1, "highest_NQR_line_MHz": 16.7}}}, "structure": {"cell": {"a": 4.042, "c": 12.282}, "sites": [["Sr", "2a", 0, 0, 0], ["Rh", "2c", 0, 0.5, 0.25], ["Ir", "2d", 0, 0.5, 0.75], ["As", "4e", 0, 0, 0.3633]], "relaxed_in": "r²SCAN", "starting_structure": "a calculated one from the Alexandria database"}, "ground_state": {"method": "r²SCAN", "program": "dft", "energy_above_hull_meV_per_atom": 7, "magnetic_order": "none"}, "notes_on_the_results": {"notes": ["By Löwdin's projections in the DFT code, Ir's d orbitals hold 8.06 electrons, and dxy + dx²−y² − (dxz + dyz)/2 − dz² is −0.13, with z along the axis of Vzz. These counts move charge from anions to cations, so they compare only between sites with like neighbours, and to about 0.03 electron. A positive imbalance makes Vzz more positive, but uneven p orbitals, which aren't counted, often outweigh it.", "The gradient at Ir is less sure than the known error says.", "At Sr, Rh and As, a coarser mesh of k-points may change the gradient by up to a quarter, or by 0.04 × 10²¹ V/m² where it is small."]}, "run_times": {"this_property": ["r²SCAN single point with electric field gradients (5 atoms, 4,000 k-points): 64 s on 4 vCPUs (Intel Xeon).", "r²SCAN single point with electric field gradients on a coarser k-mesh as a check (5 atoms, 1,944 k-points): 17 s on 4 vCPUs (Intel Xeon).", "r²SCAN single point (5 atoms, 864 k-points): 22 s on 4 vCPUs (AMD EPYC).", "Together these used 6.9 vCPU-minutes."]}}